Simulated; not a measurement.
{"formula": "YIr2Ga2", "space_group": "P4/nmm", "property": "electric field gradients and quadrupole couplings", "method": {"name": "r²SCAN", "program": "dft", "known_error": "These runs use's own PAW data, which differ from the ground state's."}, "notes": ["The gradients are for atoms at rest. Vzz is the tensor's principal value of largest size. A coupling is the size of eQVzz/h, for the isotope's tabulated quadrupole moment Q (Stone, IAEA, INDC(NDS)-0833, 2021). A site's number counts its element's sites in the structure's order.", "Spin–orbit coupling is left out, which can move the gradients at and beside Ir. In our tests it moved some heavy elements' by next to nothing, and Bi's in Bi₂Se₃ by over half."], "caution": "Some of these results are doubtful; see the notes after them.", "structure": {"origin_choice": 2, "cell": {"a": 4.22, "c": 10.078}, "sites": [["Y", "2c", 0.25, 0.25, 0.2342], ["Ir", "2a", 0.75, 0.25, 0], ["Ir", "2c", 0.25, 0.25, 0.6313], ["Ga", "2b", 0.75, 0.25, 0.5], ["Ga", "2c", 0.25, 0.25, 0.8723]], "relaxed_in": "r²SCAN", "starting_structure": "a calculated one from the Open Quantum Materials Database"}, "values": {"sites": {"Y": {"Vzz_1e21_V_per_m2": 0.9, "asymmetry": 0.0}, "Ir1": {"Vzz_1e21_V_per_m2": 28.6, "asymmetry": 0.0, "Vzz_axis": "along c", "isotope": "191Ir", "quadrupole_coupling_size_MHz": 564, "highest_NQR_line_MHz": 282}, "Ir2": {"Vzz_1e21_V_per_m2": -8.48, "asymmetry": 0.0, "Vzz_axis": "along c (towards a neighbouring Ga)", "isotope": "191Ir", "quadrupole_coupling_size_MHz": 167, "highest_NQR_line_MHz": 83.7}, "Ga1": {"Vzz_1e21_V_per_m2": -0.73, "asymmetry": 0.0, "isotope": "69Ga", "quadrupole_coupling_size_MHz": 3.02, "highest_NQR_line_MHz": 1.51}, "Ga2": {"Vzz_1e21_V_per_m2": -3.27, "asymmetry": 0.0, "isotope": "69Ga", "quadrupole_coupling_size_MHz": 13.5, "highest_NQR_line_MHz": 6.76}}}, "ground_state": {"method": "r²SCAN", "program": "dft", "energy_above_hull_meV_per_atom": 5, "magnetic_order": "none"}, "notes_on_the_results": {"notes": ["By Löwdin's projections in the DFT code, Ir1's d orbitals hold 8.12 electrons, and dxy + dx²−y² − (dxz + dyz)/2 − dz² is −0.15, with z along the axis of Vzz; Ir2's d orbitals hold 8.23 electrons, and dxy + dx²−y² − (dxz + dyz)/2 − dz² is +0.03, with z along the axis of Vzz. These counts move charge from anions to cations, so they compare only between sites with like neighbours, and to about 0.03 electron. A positive imbalance makes Vzz more positive, but uneven p orbitals, which aren't counted, often outweigh it.", "The gradient at Ir1 and Ir2 is less sure than the known error says.", "At Y, Ga1 and Ga2, a coarser mesh of k-points may change the gradient by up to a quarter, or by 0.04 × 10²¹ V/m² where it is small."]}, "run_times": {"this_property": ["r²SCAN single point with electric field gradients (10 atoms, 2,250 k-points): 70 s on 4 vCPUs (Intel Xeon).", "r²SCAN single point with electric field gradients on a coarser k-mesh as a check (10 atoms, 1,024 k-points): 28 s on 4 vCPUs (Intel Xeon).", "r²SCAN single point (10 atoms, 486 k-points): 25 s on 4 vCPUs (AMD EPYC).", "Together these used 8.2 vCPU-minutes."]}}